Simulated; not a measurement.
{"material": "amorphous SiO₂/largely crystalline HfO₂ with an oxide layer of Lu", "family": "dipole layers between amorphous silica and largely crystalline hafnia", "design": {"dopant": "Lu", "codopant": null, "share": 50}, "added_cations_1e14_per_cm2": {"Lu": 7.26}, "method": "Learned potentials made this structure. NEP89 quenched the two films, and PET-MAD relaxed them, and then, with every mass set to 25 u, melted the middle of the stack at 5000 K, held it at 3200 K for 4.5 ps, cooled it to 1400 K in 9 ps and then to 100 K, and relaxed it. r²SCAN at 500 eV (PAW, Γ point, dipole correction) then relaxed it for up to 12 steps, towards 0.12 eV/Å. Atoms tagged 0 stayed where the potentials put them, and those tagged 2 moved as one body. The undoped stacks' and crystalline oxides' values were calculated beforehand in the DFT code, with the same PAW files. A threshold shift is the vacuum step of a blank, which is the same stack with a layer of HfO₂, less this stack's.", "check_against_measurements": "This method missed its check: for six elements, differences between mean shifts were 0.32 V off, where 0.25 was allowed and predicting no change gives 0.44. That supports a large change's direction, and not its size. The other quantities are unchecked. No measured shift was compared for Lu.", "limits": "There is no silicon channel, gate metal or fixed charge, and the layer was put at the interface by hand. The potentials have no explicit long-range electrostatics. PET-MAD's energies favour large dipoles more than r²SCAN's do, so it probably exaggerates differences between layers. The slab's free faces can set its gap. The melt's height is fixed by an assumed volume for each oxide, which the added thickness mostly repeats.", "note": "This is one small glass. Its step scatters from glass to glass by 0.6 to 1.2 V, depending on the layer, so only the mean of many is a prediction. A state's shares are as the DFT code divides it among the atoms, and another division would give other shares.", "zero_of_the_shifts": "The blank only adds HfO₂ to HfO₂, which should shift nothing, yet its vacuum step lies 0.26 ± 0.05 V from that of the stack with no layer, for an unknown cause. So the zero of these shifts is unsure by about that much, and those from the blank were mostly more negative than the measured ones. This layer's mean shift is negative from the blank and positive from the stack with no layer, so the calculation doesn't show which way it moves a threshold.", "threshold_shift_of_all_cells_V": {"mean": -0.252, "standard_error": 0.076, "cells": 128, "mean_from_the_stack_with_no_layer": 0.013}, "r2SCAN": {"vacuum_step_hafnia_less_silica_eV": -1.421, "slab_gap_eV": 3.83, "highest_filled_state_shares": {"O": 0.96, "Si": 0.0, "Hf": 0.04, "Lu": 0.0}, "lowest_empty_state_shares": {"O": 0.58, "Si": 0.07, "Hf": 0.26, "Lu": 0.09}, "threshold_shift_V": -0.224, "largest_force_left_eV_per_angstrom": 0.104, "dopants": {"Lu": {"effective_coordination_number": 5.09, "oxygen_bond_angstrom": 2.207, "share_of_its_oxygens_on_Si": 0.61, "share_of_its_oxygens_on_Hf": 0.55}}, "Si_O_Si_bridges": 38, "oxygens_on_one_Si": 20, "O_O_bonds": 0}, "structure_from_the_learned_potentials": {"cell_angstrom": [10.5, 10.5, 29.0], "elements": "O Si Si O O Si Si O O Si O O Si O O O O O Si O O O O O O O O O Si O O Si O O O Si Si O O O Si O O O Si O O Si O O Si Si Si O Si O O O O Si O O Si Si Si O Si Si O O O O O O Hf O Hf Hf O O O O Hf Hf O Hf O O O O O O Hf Hf O O Hf Hf O O Hf O O Hf Hf O O O O Hf Hf O O Hf O O Hf O O O O O Hf O O Hf O Hf O Hf O O O O Hf O O O Hf O O O O Hf O O Lu Lu O O Lu Lu O Lu Lu Lu O O O O O O O Lu", "tags": "01110100000101101000111101010101000000001111011110100011100101011101100111221122212122111222121122112212222111121121112212121211122222121122112111111111111111111111", "positions_angstrom": [[0.079, 10.281, 7.669], [0.342, 2.954, 13.744], [6.235, 6.945, 14.955], [0.768, 3.806, 9.819], [1.404, 2.57, 7.465], [6.729, 3.184, 9.169], [5.028, 10.358, 7.033], [2.867, 2.865, 5.355], [10.083, 4.404, 7.688], [9.795, 4.608, 6.077], [2.537, 8.238, 8.437], [2.821, 7.066, 14.394], [1.362, 2.436, 5.843], [4.119, 9.195, 13.597], [8.63, 9.19, 9.357], [9.0, 10.304, 5.51], [0.678, 9.004, 10.14], [5.268, 10.115, 8.612], [1.043, 3.939, 8.265], [8.203, 4.44, 5.726], [5.363, 6.806, 13.535], [6.489, 4.725, 9.556], [2.183, 4.926, 11.8], [1.404, 6.652, 10.142], [4.459, 1.349, 6.729], [8.364, 8.087, 11.955], [0.972, 0.906, 5.453], [7.212, 10.395, 11.039], [0.024, 10.211, 6.031], [0.006, 9.528, 17.342], [4.045, 9.175, 6.5], [4.448, 2.611, 11.156], [6.815, 3.069, 7.509], [0.403, 8.743, 5.51], [2.076, 5.134, 7.87], [9.358, 0.05, 8.721], [3.682, 5.298, 8.092], [0.218, 3.483, 5.316], [10.279, 6.094, 5.627], [7.656, 1.917, 5.39], [2.73, 6.118, 10.854], [9.943, 7.678, 14.972], [5.243, 4.152, 14.965], [2.886, 2.656, 10.616], [0.621, 7.326, 6.25], [3.816, 5.599, 9.73], [4.403, 1.227, 12.071], [7.674, 8.827, 10.685], [6.216, 8.1, 10.541], [2.228, 7.192, 6.04], [8.206, 1.541, 14.586], [4.264, 2.882, 6.201], [7.805, 0.562, 6.255], [8.265, 0.832, 7.8], [0.487, 10.257, 11.131], [1.903, 0.13, 11.797], [7.982, 2.606, 9.987], [6.435, 10.212, 6.251], [4.238, 3.925, 7.458], [6.758, 4.266, 14.344], [4.31, 6.599, 7.338], [0.634, 2.889, 12.153], [3.308, 7.849, 7.048], [1.662, 3.549, 11.109], [1.12, 7.859, 9.1], [10.1, 0.776, 10.05], [7.058, 3.302, 5.938], [3.885, 7.6, 13.332], [3.555, 7.196, 11.772], [5.545, 3.432, 5.321], [0.199, 7.421, 7.835], [7.337, 5.724, 15.05], [7.173, 4.428, 12.834], [3.278, 9.377, 16.776], [4.237, 3.778, 22.158], [0.355, 3.781, 23.632], [5.201, 2.401, 16.263], [5.166, 9.648, 15.899], [5.653, 5.533, 21.675], [3.123, 5.528, 21.87], [2.797, 0.277, 23.68], [9.326, 2.327, 13.664], [6.901, 2.027, 23.258], [8.708, 5.526, 19.28], [8.374, 5.529, 21.87], [6.902, 9.027, 23.258], [1.699, 1.164, 18.374], [4.261, 0.86, 15.1], [9.276, 5.488, 17.432], [8.046, 7.277, 23.682], [5.606, 3.781, 23.63], [5.65, 2.031, 21.673], [2.85, 0.468, 13.59], [1.652, 9.026, 23.26], [3.279, 3.315, 16.392], [9.712, 1.891, 17.684], [1.652, 5.527, 23.26], [4.238, 7.279, 22.159], [9.639, 7.147, 20.002], [9.223, 3.708, 19.989], [1.652, 2.028, 23.258], [0.356, 0.281, 23.631], [4.527, 0.134, 20.007], [9.489, 3.778, 22.158], [9.488, 7.28, 22.158], [0.355, 7.283, 23.634], [0.401, 2.032, 21.674], [4.732, 7.633, 19.941], [8.155, 8.929, 18.849], [10.049, 5.824, 15.687], [5.161, 6.706, 18.311], [3.124, 9.027, 21.87], [0.16, 4.367, 14.463], [6.344, 9.233, 19.703], [8.047, 0.277, 23.681], [3.673, 5.424, 17.902], [0.066, 2.234, 19.446], [4.283, 3.535, 19.99], [2.796, 7.275, 23.683], [3.123, 2.03, 21.869], [1.827, 8.852, 19.198], [8.373, 9.029, 21.87], [3.074, 10.214, 18.608], [2.798, 3.778, 23.684], [1.528, 10.019, 14.739], [9.487, 0.279, 22.157], [6.201, 3.064, 17.865], [5.587, 2.032, 19.467], [7.494, 0.595, 13.526], [4.237, 0.279, 22.157], [5.605, 0.283, 23.631], [0.403, 5.533, 21.676], [8.374, 2.03, 21.868], [5.605, 7.282, 23.633], [10.352, 8.961, 19.396], [0.402, 9.032, 21.674], [9.064, 0.557, 15.548], [7.291, 2.837, 15.109], [6.902, 5.527, 23.26], [5.652, 9.032, 21.675], [5.57, 8.832, 17.84], [6.847, 5.97, 18.87], [8.048, 3.777, 23.682], [3.063, 3.52, 18.415], [1.354, 6.154, 16.329], [6.409, 0.57, 16.464], [0.663, 0.923, 16.372], [1.427, 8.315, 15.949], [7.008, 0.625, 19.401], [9.819, 0.312, 19.975], [6.042, 5.602, 11.32], [3.357, 5.359, 15.735], [1.46, 2.021, 14.446], [5.196, 10.153, 10.59], [8.3, 0.254, 17.682], [8.743, 9.102, 13.736], [4.198, 1.59, 18.002], [5.432, 2.255, 9.871], [1.291, 3.741, 19.053], [6.793, 8.468, 15.009], [5.098, 6.85, 16.119], [4.775, 4.003, 11.841], [9.9, 10.281, 12.326], [8.518, 1.498, 11.606]]}, "structure_after_r2SCAN": {"cell_angstrom": [10.5, 10.5, 29.0], "elements": "O Si Si O O Si Si O O Si O O Si O O O O O Si O O O O O O O O O Si O O Si O O O Si Si O O O Si O O O Si O O Si O O Si Si Si O Si O O O O Si O O Si Si Si O Si Si O O O O O O Hf O Hf Hf O O O O Hf Hf O Hf O O O O O O Hf Hf O O Hf Hf O O Hf O O Hf Hf O O O O Hf Hf O O Hf O O Hf O O O O O Hf O O Hf O Hf O Hf O O O O Hf O O O Hf O O O O Hf O O Lu Lu O O Lu Lu O Lu Lu Lu O O O O O O O Lu", "tags": "01110100000101101000111101010101000000001111011110100011100101011101100111221122212122111222121122112212222111121121112212121211122222121122112111111111111111111111", "positions_angstrom": [[0.079, 10.281, 7.669], [0.543, 2.965, 13.615], [6.486, 7.017, 14.725], [0.815, 3.828, 9.824], [1.404, 2.57, 7.465], [6.87, 3.254, 9.133], [5.028, 10.358, 7.033], [2.867, 2.865, 5.355], [10.083, 4.404, 7.688], [9.795, 4.608, 6.077], [2.537, 8.238, 8.437], [3.108, 7.222, 14.283], [1.362, 2.436, 5.843], [4.366, 9.311, 13.237], [8.67, 9.178, 9.331], [9.0, 10.304, 5.51], [0.7, 9.008, 10.129], [5.268, 10.115, 8.612], [1.043, 3.939, 8.265], [8.203, 4.44, 5.726], [5.571, 6.897, 13.334], [6.668, 4.812, 9.464], [2.293, 4.954, 11.778], [1.431, 6.656, 10.142], [4.459, 1.349, 6.729], [8.502, 8.153, 11.925], [0.972, 0.906, 5.453], [7.253, 10.406, 10.984], [0.024, 10.211, 6.031], [0.278, 9.589, 17.133], [4.045, 9.175, 6.5], [4.606, 2.722, 11.051], [6.815, 3.069, 7.509], [0.403, 8.743, 5.51], [2.076, 5.134, 7.87], [9.358, 0.05, 8.721], [3.682, 5.298, 8.092], [0.218, 3.483, 5.316], [10.279, 6.094, 5.627], [7.656, 1.917, 5.39], [2.792, 6.152, 10.812], [10.239, 7.734, 14.816], [5.517, 4.234, 14.76], [3.074, 2.792, 10.442], [0.621, 7.326, 6.25], [3.859, 5.604, 9.7], [4.528, 1.347, 11.966], [7.748, 8.844, 10.675], [6.314, 8.068, 10.55], [2.228, 7.192, 6.04], [8.417, 1.587, 14.477], [4.264, 2.882, 6.201], [7.805, 0.562, 6.255], [8.265, 0.832, 7.8], [0.614, 10.32, 11.051], [2.084, 0.176, 11.615], [8.154, 2.681, 9.9], [6.435, 10.212, 6.251], [4.238, 3.925, 7.458], [7.033, 4.327, 14.161], [4.31, 6.599, 7.338], [0.901, 2.796, 12.06], [3.308, 7.849, 7.048], [1.823, 3.586, 11.026], [1.124, 7.856, 9.096], [10.15, 0.796, 10.001], [7.058, 3.302, 5.938], [4.104, 7.711, 13.14], [3.632, 7.281, 11.64], [5.545, 3.432, 5.321], [0.199, 7.421, 7.835], [7.602, 5.813, 14.791], [7.428, 4.407, 12.639], [3.58, 9.48, 16.531], [4.601, 3.85, 21.9], [0.719, 3.853, 23.375], [5.482, 2.471, 16.03], [5.481, 9.754, 15.676], [6.016, 5.605, 21.418], [3.487, 5.6, 21.612], [3.161, 0.349, 23.423], [9.523, 2.366, 13.534], [7.264, 2.099, 23.001], [9.024, 5.6, 19.064], [8.738, 5.6, 21.613], [7.265, 9.099, 23.001], [2.028, 1.222, 18.169], [4.528, 0.928, 14.883], [9.558, 5.532, 17.213], [8.41, 7.349, 23.424], [5.97, 3.853, 23.373], [6.014, 2.103, 21.415], [3.055, 0.552, 13.415], [2.016, 9.098, 23.002], [3.555, 3.391, 16.17], [10.034, 1.983, 17.451], [2.015, 5.599, 23.003], [4.602, 7.35, 21.902], [9.992, 7.206, 19.743], [9.549, 3.776, 19.743], [2.015, 2.099, 23.001], [0.72, 0.353, 23.374], [4.854, 0.208, 19.769], [9.852, 3.85, 21.901], [9.852, 7.352, 21.901], [0.719, 7.355, 23.377], [0.765, 2.104, 21.417], [5.028, 7.713, 19.703], [8.467, 8.98, 18.619], [10.349, 5.876, 15.49], [5.474, 6.782, 18.087], [3.488, 9.099, 21.613], [0.384, 4.41, 14.262], [6.666, 9.302, 19.456], [8.411, 0.349, 23.423], [3.996, 5.491, 17.688], [0.397, 2.317, 19.209], [4.613, 3.599, 19.752], [3.16, 7.347, 23.425], [3.487, 2.102, 21.612], [2.145, 8.896, 18.891], [8.737, 9.101, 21.613], [3.417, 10.262, 18.375], [3.161, 3.849, 23.426], [1.792, 10.037, 14.549], [9.851, 0.351, 21.9], [6.494, 3.149, 17.621], [5.905, 2.102, 19.213], [7.638, 0.666, 13.445], [4.6, 0.351, 21.9], [5.969, 0.354, 23.373], [0.766, 5.605, 21.418], [8.737, 2.101, 21.611], [5.969, 7.353, 23.376], [10.679, 9.023, 19.17], [0.766, 9.103, 21.417], [9.333, 0.583, 15.363], [7.552, 2.925, 14.979], [7.266, 5.599, 23.002], [6.016, 9.103, 21.418], [5.85, 8.929, 17.609], [7.173, 6.095, 18.656], [8.411, 3.849, 23.425], [3.378, 3.596, 18.19], [1.641, 6.195, 16.143], [6.728, 0.654, 16.247], [0.972, 0.968, 16.199], [1.714, 8.368, 15.814], [7.324, 0.695, 19.173], [10.138, 0.383, 19.713], [6.248, 5.68, 11.222], [3.653, 5.438, 15.546], [1.669, 2.065, 14.352], [5.203, 10.099, 10.603], [8.638, 0.322, 17.503], [9.01, 9.166, 13.685], [4.513, 1.651, 17.757], [5.598, 2.363, 9.808], [1.617, 3.822, 18.836], [7.048, 8.538, 14.794], [5.391, 6.914, 15.913], [4.938, 4.097, 11.772], [10.083, 10.384, 12.286], [8.578, 1.533, 11.525]]}, "run_times": ["melt and quench of 2 cells with the learned potential PET-MAD, 64 runs (164 atoms): 2,737 to 4,659 s each on 4 vCPUs (AMD EPYC, Intel Xeon).", "r²SCAN relaxation, 128 runs (164 atoms): 130 to 1,307 s each on 16 vCPUs (AMD EPYC, Intel Xeon).", "HSE06 single point, 4 runs (164 atoms): 473 to 563 s each on 16 vCPUs (AMD EPYC)."]}